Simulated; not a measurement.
{"series": "Ions by the loss of F from IrFₙ(NH2), in the gas", "what_changes": "the number of F ligands, n", "about": "These values are gathered from the members' own records, and the series may have further members that aren't given here. A pair of members is compared in the methods that have both. The methods disagree on it if two put it in opposite orders, each by more than any stated margin, and it's otherwise too close to tell if one is within that margin. Signs are counted likewise. A percentage is null where the mean size is within the margin. Agreement between methods doesn't show that they're right.", "quantities": [{"quantity": "the threshold at 0 K of dissociative attachment, with the electron on what is lost, in eV", "methods_and_checks": ["A threshold is the least energy that an electron has to bring for the parts at rest, with no barrier or resonance calculated, and a negative one means that the step gives out energy. Single points in PySCF, in a triple-zeta basis with diffuse functions (quadruple zeta for CCSD(T)), on ωB97X-D3(BJ) structures, with a shared spin–orbit shift and, unless the value is vertical, zero-point energy. A member may never have been made. Each ion has the lowest form that any start reached. Other isomers weren't searched for, and may lie lower. Thresholds of attachment aren't checked against measurements."], "members": [{"member": "e⁻ + IrF(NH2) → Ir(NH2) + F⁻", "note": "The quartet of IrF(NH2) lies too close to its doublet to be sure of its spin. In the reference determinant of B2GP-PLYP-D3(BJ), IrF(NH2) is a mixture of spins (⟨S²⟩ is 1.01, against 0.75 for a pure doublet), which makes B2GP-PLYP-D3(BJ) less sure.", "ωB97M-V": 1.35, "PBE0-D3(BJ)": 1.42, "r²SCAN-D4": 1.63, "B2GP-PLYP-D3(BJ)": 1.27, "CCSD(T)": 1.41}, {"member": "e⁻ + IrF2(NH2) → IrF(NH2) + F⁻", "note": "The quartet of IrF(NH2) lies too close to its doublet to be sure of its spin. In the reference determinant of B2GP-PLYP-D3(BJ), IrF(NH2) is a mixture of spins (⟨S²⟩ is 1.01, against 0.75 for a pure doublet), which makes B2GP-PLYP-D3(BJ) less sure.", "ωB97M-V": 0.42, "PBE0-D3(BJ)": 0.55, "r²SCAN-D4": 0.62, "B2GP-PLYP-D3(BJ)": 0.49, "CCSD(T)": 0.4}, {"member": "e⁻ + IrF3(NH2) → IrF2(NH2) + F⁻", "ωB97M-V": 0.24, "PBE0-D3(BJ)": 0.41, "r²SCAN-D4": 0.77, "B2GP-PLYP-D3(BJ)": 0.07, "CCSD(T)": 0.13}], "agreement": {"margin": 0.05, "all methods": {"on_each_member's_sign": {"agree": 3, "disagree": 0}, "on_each_pair's_order": {"agree": 2, "disagree": 1}}, "PBE0-D3(BJ) against ωB97M-V": {"on_each_member's_sign": {"agree": 3, "disagree": 0}, "on_each_pair's_order": {"agree": 3, "disagree": 0}, "mean_difference": 0.123, "mean_absolute_difference_as_percent_of_the_mean_size": 18.4, "mean_absolute_difference_in_changes_between_members_as_percent_of_their_mean_size": 9.0}, "r²SCAN-D4 against ωB97M-V": {"on_each_member's_sign": {"agree": 3, "disagree": 0}, "on_each_pair's_order": {"agree": 2, "disagree": 1}, "mean_difference": 0.337, "mean_absolute_difference_as_percent_of_the_mean_size": 50.2, "mean_absolute_difference_in_changes_between_members_as_percent_of_their_mean_size": 29.7}, "B2GP-PLYP-D3(BJ) against ωB97M-V": {"on_each_member's_sign": {"agree": 3, "disagree": 0}, "on_each_pair's_order": {"agree": 3, "disagree": 0}, "mean_difference": -0.06, "mean_absolute_difference_as_percent_of_the_mean_size": 15.9, "mean_absolute_difference_in_changes_between_members_as_percent_of_their_mean_size": 21.6}, "CCSD(T) against ωB97M-V": {"on_each_member's_sign": {"agree": 3, "disagree": 0}, "on_each_pair's_order": {"agree": 3, "disagree": 0}, "mean_difference": -0.0233, "mean_absolute_difference_as_percent_of_the_mean_size": 9.5, "mean_absolute_difference_in_changes_between_members_as_percent_of_their_mean_size": 15.3}}}, {"quantity": "the threshold at 0 K of dissociative ionisation, in eV", "methods_and_checks": ["A threshold is the least energy that an electron has to bring for the parts at rest, with no barrier or resonance calculated, and a negative one means that the step gives out energy. Single points in PySCF, in a triple-zeta basis with diffuse functions (quadruple zeta for CCSD(T)), on ωB97X-D3(BJ) structures, with a shared spin–orbit shift and, unless the value is vertical, zero-point energy. A member may never have been made. Each ion has the lowest form that any start reached. Other isomers weren't searched for, and may lie lower. The check that follows covers only the members that are marked as within it. On 16 measured thresholds of dissociative ionisation (of halomethanes, three hydrides and three carbonyls), ωB97M-V is off by a mean of 0.25 eV (2.1%), which passes the limit of 3% that was set beforehand, as do its trends."], "members": [{"member": "e⁻ + IrF(NH2) → Ir(NH2)⁺ + F + 2 e⁻", "note": "The quartet of IrF(NH2) lies too close to its doublet to be sure of its spin. In the reference determinant of B2GP-PLYP-D3(BJ), IrF(NH2) is a mixture of spins (⟨S²⟩ is 1.01, against 0.75 for a pure doublet), which makes B2GP-PLYP-D3(BJ) less sure.", "ωB97M-V": 12.73, "PBE0-D3(BJ)": 12.61, "r²SCAN-D4": 12.98, "B2GP-PLYP-D3(BJ)": 12.7, "CCSD(T)": 12.89}, {"member": "e⁻ + IrF2(NH2) → IrF(NH2)⁺ + F + 2 e⁻", "note": "In the reference determinant of B2GP-PLYP-D3(BJ), IrF(NH2)⁺ is a mixture of spins (⟨S²⟩ is 2.36, against 2.00 for a pure triplet), which makes B2GP-PLYP-D3(BJ) less sure.", "ωB97M-V": 12.79, "PBE0-D3(BJ)": 12.76, "r²SCAN-D4": 12.98, "B2GP-PLYP-D3(BJ)": 13.14, "CCSD(T)": 12.9}, {"member": "e⁻ + IrF3(NH2) → IrF2(NH2)⁺ + F + 2 e⁻", "note": "In the reference determinant of B2GP-PLYP-D3(BJ), IrF2(NH2)⁺ is a mixture of spins (⟨S²⟩ is 0.95, against 0.75 for a pure doublet), which makes B2GP-PLYP-D3(BJ) less sure.", "ωB97M-V": 12.61, "PBE0-D3(BJ)": 12.53, "r²SCAN-D4": 12.72, "B2GP-PLYP-D3(BJ)": 12.56, "CCSD(T)": 12.5}], "agreement": {"margin": 0.05, "all methods": {"on_each_member's_sign": {"agree": 3, "disagree": 0}, "on_each_pair's_order": {"agree": 2, "disagree": 0, "too_close_to_tell": 1}}, "PBE0-D3(BJ) against ωB97M-V": {"on_each_member's_sign": {"agree": 3, "disagree": 0}, "on_each_pair's_order": {"agree": 3, "disagree": 0}, "mean_difference": -0.0767, "mean_absolute_difference_as_percent_of_the_mean_size": 0.6, "mean_absolute_difference_in_changes_between_members_as_percent_of_their_mean_size": 50.0}, "r²SCAN-D4 against ωB97M-V": {"on_each_member's_sign": {"agree": 3, "disagree": 0}, "on_each_pair's_order": {"agree": 2, "disagree": 0, "too_close_to_tell": 1}, "mean_difference": 0.183, "mean_absolute_difference_as_percent_of_the_mean_size": 1.4, "mean_absolute_difference_in_changes_between_members_as_percent_of_their_mean_size": 77.8}, "B2GP-PLYP-D3(BJ) against ωB97M-V": {"on_each_member's_sign": {"agree": 3, "disagree": 0}, "on_each_pair's_order": {"agree": 3, "disagree": 0}, "mean_difference": 0.09, "mean_absolute_difference_as_percent_of_the_mean_size": 1.1, "mean_absolute_difference_in_changes_between_members_as_percent_of_their_mean_size": 222.2}, "CCSD(T) against ωB97M-V": {"on_each_member's_sign": {"agree": 3, "disagree": 0}, "on_each_pair's_order": {"agree": 2, "disagree": 0, "too_close_to_tell": 1}, "mean_difference": 0.0533, "mean_absolute_difference_as_percent_of_the_mean_size": 1.0, "mean_absolute_difference_in_changes_between_members_as_percent_of_their_mean_size": 150.0}}}, {"quantity": "the threshold at 0 K of dissociative attachment, with the electron on what remains, in eV", "methods_and_checks": ["A threshold is the least energy that an electron has to bring for the parts at rest, with no barrier or resonance calculated, and a negative one means that the step gives out energy. Single points in PySCF, in a triple-zeta basis with diffuse functions (quadruple zeta for CCSD(T)), on ωB97X-D3(BJ) structures, with a shared spin–orbit shift and, unless the value is vertical, zero-point energy. A member may never have been made. Each ion has the lowest form that any start reached. Other isomers weren't searched for, and may lie lower. Thresholds of attachment aren't checked against measurements."], "members": [{"member": "e⁻ + IrF(NH2) → Ir(NH2)⁻ + F", "note": "The quartet of IrF(NH2) lies too close to its doublet to be sure of its spin. In the reference determinant of B2GP-PLYP-D3(BJ), IrF(NH2) is a mixture of spins (⟨S²⟩ is 1.01, against 0.75 for a pure doublet), which makes B2GP-PLYP-D3(BJ) less sure. Its own record has more doubts.", "ωB97M-V": 3.8, "PBE0-D3(BJ)": 3.72, "r²SCAN-D4": 3.96, "B2GP-PLYP-D3(BJ)": 3.71, "CCSD(T)": 3.65}, {"member": "e⁻ + IrF2(NH2) → IrF(NH2)⁻ + F", "ωB97M-V": 1.85, "PBE0-D3(BJ)": 1.94, "r²SCAN-D4": 2.16, "B2GP-PLYP-D3(BJ)": 1.9, "CCSD(T)": 1.82}, {"member": "e⁻ + IrF3(NH2) → IrF2(NH2)⁻ + F", "ωB97M-V": 1.45, "PBE0-D3(BJ)": 1.72, "r²SCAN-D4": 2.21, "B2GP-PLYP-D3(BJ)": 1.48, "CCSD(T)": 1.44}], "agreement": {"margin": 0.05, "all methods": {"on_each_member's_sign": {"agree": 3, "disagree": 0}, "on_each_pair's_order": {"agree": 2, "disagree": 0, "too_close_to_tell": 1}}, "PBE0-D3(BJ) against ωB97M-V": {"on_each_member's_sign": {"agree": 3, "disagree": 0}, "on_each_pair's_order": {"agree": 3, "disagree": 0}, "mean_difference": 0.0933, "mean_absolute_difference_as_percent_of_the_mean_size": 6.2, "mean_absolute_difference_in_changes_between_members_as_percent_of_their_mean_size": 14.9}, "r²SCAN-D4 against ωB97M-V": {"on_each_member's_sign": {"agree": 3, "disagree": 0}, "on_each_pair's_order": {"agree": 2, "disagree": 0, "too_close_to_tell": 1}, "mean_difference": 0.41, "mean_absolute_difference_as_percent_of_the_mean_size": 17.3, "mean_absolute_difference_in_changes_between_members_as_percent_of_their_mean_size": 25.5}, "B2GP-PLYP-D3(BJ) against ωB97M-V": {"on_each_member's_sign": {"agree": 3, "disagree": 0}, "on_each_pair's_order": {"agree": 3, "disagree": 0}, "mean_difference": -0.00333, "mean_absolute_difference_as_percent_of_the_mean_size": 2.4, "mean_absolute_difference_in_changes_between_members_as_percent_of_their_mean_size": 6.0}, "CCSD(T) against ωB97M-V": {"on_each_member's_sign": {"agree": 3, "disagree": 0}, "on_each_pair's_order": {"agree": 3, "disagree": 0}, "mean_difference": -0.0633, "mean_absolute_difference_as_percent_of_the_mean_size": 2.7, "mean_absolute_difference_in_changes_between_members_as_percent_of_their_mean_size": 6.0}}}]}